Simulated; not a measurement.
{"formula": "Na2SiO2(OH)2·4H2O", "space_group": "P-1", "property": "point defect", "of": {"defect": "interstitial Na"}, "method": {"name": "HSE06 supercell at one k-point, with the atoms held where r²SCAN+rVV10 left them after a search in PBEsol, and corrected for its size", "program": "VASP 6.6.1, with our DFT code for the band gap and the permittivities, and pydefect 0.10.1 for the correction"}, "notes": ["Charges from +1 to −1 were calculated, in a supercell of 126 atoms whose images lie 9.5 Å apart. There, at one mean-value k-point, away from Γ, VASP relaxed six defect structures with PBEsol, and then, with r²SCAN+rVV10, the best at each charge that the defect held. A relaxation stops, often at its first step in the second functional, once it is predicted to gain under 4 meV more in the first or 8 meV in the second, and that gain is counted. One that runs out of steps may have up to 50 meV left. The size correction (after Kumagai and Oba) uses a static permittivity of 4.3 to 5.3 by axis.", "Only its likeliest places were calculated, so a lower one may have been missed. Only the nearest neighbours are listed, so longer bonds may be left out.", "The remaining notes are on the crystal's structure and ground state.", "The gap in r²SCAN+rVV10 is typically 20 to 30% too narrow, by our tests."], "caution": "Some of these results are doubtful; see the notes after them.", "values": {"host_band_gap_eV": 6.41, "stable_charges": [1, 0], "further_charges_may_be_stable": true, "transition_levels": [{"charges": "+1/0", "above_valence_band_eV": null, "below_conduction_band_eV": null}]}, "structure": {"cell": {"a": 6.593, "b": 7.843, "c": 8.425, "alpha": 108.71, "beta": 98.05, "gamma": 105.1}, "sites": [["Na", "2i", 0.129, 0.3133, 0.1612], ["Na", "2i", 0.3168, 0.5429, 0.6502], ["H", "2i", 0.0062, 0.8437, 0.2143], ["H", "2i", 0.0703, 0.7697, 0.5797], ["H", "2i", 0.1395, 0.1671, 0.4131], ["H", "2i", 0.1533, 0.469, 0.8915], ["H", "2i", 0.2488, 0.1908, 0.8454], ["H", "2i", 0.2821, 0.9181, 0.4399], ["H", "2i", 0.2912, 0.6869, 0.9879], ["H", "2i", 0.3846, 0.6795, 0.4051], ["H", "2i", 0.422, 0.139, 0.0422], ["H", "2i", 0.4586, 0.68, 0.2385], ["Si", "2i", 0.4699, 0.0359, 0.2667], ["O", "2i", 0.0868, 0.2745, 0.4215], ["O", "2i", 0.1286, 0.2398, 0.8729], ["O", "2i", 0.1722, 0.5959, 0.8868], ["O", "2i", 0.2598, 0.9761, 0.3511], ["O", "2i", 0.3254, 0.8167, 0.5766], ["O", "2i", 0.3847, 0.1541, 0.1551], ["O", "2i", 0.4198, 0.5964, 0.3032], ["O", "2i", 0.4876, 0.1483, 0.857]], "relaxed_in": "r²SCAN+rVV10", "starting_structure": "a calculated one from the Materials Project"}, "ground_state": {"method": "r²SCAN+rVV10", "program": "our DFT code", "energy_above_hull_meV_per_atom": 3, "magnetic_order": "none"}, "notes_on_the_results": {"notes": ["VASP then ran HSE06 on two of the defect's structures and on the perfect cell, with the atoms held. Those are the states that were stable in r²SCAN or might become so, and the hybrid hasn't tested any other charge. The valence-band top is the perfect cell's highest level, moved by r²SCAN's step from its k-point to the true top, and the gap of 6.4 eV is HSE06's by our DFT code.", "As the Fermi level rises through the gap, the defect's charge goes from +1 to 0. (+1/0) isn't settled: at a charge of 0, no state was found that holds its electron, but with a calculated band mass of 0.52 free-electron masses that would be bound too tightly for a hydrogen-like model. It isn't known whether the defect can turn negative.", "Counting from the valence-band top, the study from r²SCAN+rVV10's energies, in the same gap, has (+1/0) not settled.", "At a charge of +1, it has 5 O at 2.35 to 2.52 Å, 7 H at 2.49 to 2.81 Å and 1 Na at 2.65 Å, and one Na atom has moved 0.7 Å away from it.", "In HSE06 some of the charge is in a band at a charge of 0, so that state is left out.", "At a charge of +1, HSE06 leaves a force of 0.8 eV/Å, net of any in the perfect cell, on an atom, so that state might gain up to some tenths of an eV by relaxing.", "These further numbers aren't settled. A state at a charge of 0 isn't counted, since some of the charge is in a band. If it is counted, then by HSE06's own states, at +1 and 0, (+1/0) lies 0.18 eV inside the conduction band. The energy of so spread an electron depends on the cell. At its one k-point, the perfect crystal's lowest empty level lies 0.45 eV above the conduction-band bottom, and the electron gains up to 0.11 eV by exchange with itself.", "HSE06 often makes so wide a gap too narrow, by a few tenths of an eV or, in the widest, by over 2 eV, so levels may lie further from one edge or both than is given, and one just inside the true gap may be missed."], "on_the_method": {"known_error": "This sort of defect wasn't checked systematically, but donors' levels deeper than 0.1 eV were 0.3 eV from measured ones on average, and anion vacancies' 0.5 eV."}}, "run_times": {"this_property": ["Our DFT code, r²SCAN single point, 2 runs (42 atoms): 7 s (36 k-points) and 17 s (120 k-points) on 16 vCPUs (AMD EPYC).", "Our DFT code, r²SCAN single point with band energies, 2 runs (42 atoms, 36 k-points): 11 s (bands at 30 k-points) and 21 s (bands at 145 k-points) on 16 vCPUs (AMD EPYC).", "Our DFT code, HSE06 single point with band energies (42 atoms, 18 k-points, bands at 1 k-point): 1.7 min on 16 vCPUs (AMD EPYC).", "Our DFT code, r²SCAN single point with band energies (42 atoms, 60 k-points, bands at 4 k-points): 26 s on 16 vCPUs (AMD EPYC).", "Our DFT code, r²SCAN DFPT Γ-point phonons, permittivity and Born charges with their ground state (42 atoms, 36 k-points, further k-points of its own for the field's response): 87 s on 16 vCPUs (AMD EPYC).", "pydefect, finite-size charge corrections, 7 runs: 2 to 4 s each on 4 vCPUs, summing to 19 s.", "Its runs, timed or not, include those on the perfect crystal, and the semilocal search for the defect's structures."]}}